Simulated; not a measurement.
{"formula": "BaAu4In3", "space_group": "P4/mmm", "property": "electric field gradients and quadrupole couplings", "method": {"name": "r²SCAN", "program": "dft", "known_error": "These runs use's own PAW data, which differ from the ground state's."}, "notes": ["The gradients are for atoms at rest. Vzz is the tensor's principal value of largest size. A coupling is the size of eQVzz/h, for the isotope's tabulated quadrupole moment Q (Stone, IAEA, INDC(NDS)-0833, 2021). A site's number counts its element's sites in the structure's order.", "Spin–orbit coupling is left out, which can move the gradients at and beside Au and In. In our tests it moved some heavy elements' by next to nothing, and Bi's in Bi₂Se₃ by over half.", "At Ba, In1 and In2, a coarser mesh of k-points may change the gradient by up to a quarter, or by 0.04 × 10²¹ V/m² where it is small."], "caution": "Some of these results are doubtful; see the notes after them.", "structure": {"cell": {"a": 5.079, "c": 7.862}, "sites": [["Ba", "1a", 0, 0, 0], ["Au", "4i", 0, 0.5, 0.3191], ["In", "1b", 0, 0, 0.5], ["In", "2h", 0.5, 0.5, 0.1888]], "relaxed_in": "r²SCAN", "starting_structure": "a calculated one from the Alexandria database"}, "values": {"sites": {"Ba": {"Vzz_1e21_V_per_m2": -4.64, "asymmetry": 0.0, "isotope": "137Ba", "quadrupole_coupling_size_MHz": 26.5, "highest_NQR_line_MHz": 13.2}, "Au": {"Vzz_1e21_V_per_m2": 4.76, "asymmetry": 0.81, "Vzz_axis": "at right angles to c", "isotope": "197Au", "quadrupole_coupling_size_MHz": 63.0, "highest_NQR_line_MHz": 34.7}, "In1": {"Vzz_1e21_V_per_m2": 1.96, "asymmetry": 0.0, "isotope": "115In", "quadrupole_coupling_size_MHz": 36.7, "highest_NQR_line_MHz": 6.11}, "In2": {"Vzz_1e21_V_per_m2": 4.87, "asymmetry": 0.0, "isotope": "115In", "quadrupole_coupling_size_MHz": 90.9, "highest_NQR_line_MHz": 15.1}}}, "ground_state": {"method": "r²SCAN", "program": "dft", "energy_above_hull_meV_per_atom": 97, "magnetic_order": "none"}, "notes_on_the_results": {"notes": ["By Löwdin's projections in the DFT code, Au's d orbitals hold 9.70 electrons, and dxy + dx²−y² − (dxz + dyz)/2 − dz² is 0.00, with z along the axis of Vzz. These counts move charge from anions to cations, so they compare only between sites with like neighbours, and to about 0.03 electron. A positive imbalance makes Vzz more positive, but uneven p orbitals, which aren't counted, often outweigh it.", "The gradient at Au is less sure than the known error says. Those of linear gold(I) were 11 to 38% too small, and those of square-planar gold(III) up to 1.9 mm/s off, most of all where the measured one is near zero.", "Where the asymmetry is near 1, Vzz's sign and axis say little."]}, "run_times": {"this_property": ["r²SCAN single point with electric field gradients (8 atoms, 1,944 k-points): 26 s on 4 vCPUs (AMD EPYC).", "r²SCAN single point with electric field gradients on a coarser k-mesh as a check (8 atoms, 968 k-points): 53 s on 4 vCPUs (Intel Xeon).", "r²SCAN single point (8 atoms, 490 k-points): 21 s on 4 vCPUs (AMD EPYC).", "Together these used 6.7 vCPU-minutes."]}}